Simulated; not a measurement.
{"formula": "GdNi2As2", "space_group": "I4/mmm", "property": "orbital make-up of the electronic states", "method": {"name": "r²SCAN, with Löwdin's projections of the states", "program": "our DFT code", "known_error": "In our tests on 61 crystals, our DFT code and VASP agreed within 0.05 eV on a centre and 1 point on a share nine times in ten, but another choice of orbitals often changes a share by 10 to 60% of itself, and typically moves a centre by 0.1 eV, or by 0.3 for an early metal's d and 0.7 for a metal's p."}, "notes": ["Our DFT code projects the states on free atoms' orbitals, made orthogonal by Löwdin's method, and our own script averages over energy, so counts and shares are approximate.", "A shell's centre is the mean energy of the middle 80% of its filled states, over all its element's atoms, and its marks are the means around their 10% and 90% points. Its count includes its share of the bonds, so a formally empty shell has one too.", "r²SCAN puts Gd's filled 4f states about 3 eV too high, and its empty ones too low.", "Energies are from the Fermi level, and states are counted down to −12 eV, or −17 for Gd 5d, As 4s and As 4p. A shell may have gaps between its marks, so its centre is a mean and needn't be a level. Weight in a distant band can pull a mark far out, and the centre too.", "Densities of states are of both spins, and are converged to about 5%, except beside narrow peaks and in dips. Those at the Fermi level are averaged over about 0.1 eV, so beside a steep edge they take in its tail.", "The rest of the states lies in shells that aren't named, such as most elements' outer s, or in no orbital, as between the atoms. Most metals' empty p shells aren't projected on, so their neighbours' counts and shares take in part of that weight.", "The d shell of Gd is wide enough to take in part of the neighbours' states, so its weight in the filled states and at the Fermi level can be too high.", "These states are calculated without spin–orbit coupling, which would split Gd 4f.", "The remaining notes are on the crystal's structure and ground state.", "A real form can lie above another if it is made at high pressure or temperature. DFT can also misrank two forms, as r²SCAN puts rutile above anatase, and hcp Co above bcc.", "r²SCAN can choose the wrong magnetic order in a metal."], "caution": "The crystal's structure or ground state is in some doubt; see the notes after the results.", "values": {"filled_shells": {"Gd 5d": {"electrons_per_atom": 2.3, "centre_eV": null, "lower_mark_eV": null, "upper_mark_eV": -0.5}, "Gd 4f": {"electrons_per_atom": 7.1, "centre_eV": -5.68, "lower_mark_eV": -5.8, "upper_mark_eV": -5.6}, "Ni 3d": {"electrons_per_atom": 8.9, "centre_eV": -2.2, "lower_mark_eV": -4.1, "upper_mark_eV": -0.8}, "As 4s": {"electrons_per_atom": 1.6, "centre_eV": -12.47, "lower_mark_eV": -13.8, "upper_mark_eV": -7.9}, "As 4p": {"electrons_per_atom": 3.7, "centre_eV": -4.85, "lower_mark_eV": -6.9, "upper_mark_eV": -1.9}}, "states_at_the_fermi_level_per_eV_per_atom": 0.34, "mean_states_per_eV_per_atom_in_ranges_from_the_fermi_level": {"−1.5 to 0 eV": 0.75, "−0.3 to 0 eV": 0.4, "0 to 0.3 eV": 0.31, "0 to 1.5 eV": 1.07}, "shares_at_the_fermi_level_percent": {"Ni 3d": 46, "As 4p": 23, "Gd 5d": 19, "Gd 4f": 4, "As 4s": 3, "the rest": 6}, "states_at_the_fermi_level_per_eV_per_atom_of_its_element": {"Gd 5d": 0.33, "Gd 4f": 0.064, "Ni 3d": 0.4, "As 4s": 0.023, "As 4p": 0.19}}, "structure": {"cell": {"a": 4.035, "c": 9.872}, "sites": [["Gd", "2a", 0, 0, 0], ["Ni", "4d", 0, 0.5, 0.25], ["As", "4e", 0, 0, 0.3694]], "relaxed_in": "r²SCAN", "starting_structure": "a calculated one from the Materials Project"}, "ground_state": {"method": "r²SCAN", "program": "our DFT code", "energy_above_hull_meV_per_atom": 44, "magnetic_order": "antiferromagnetic"}, "notes_on_the_results": {"notes": ["Part of Gd 5d lies far down, among the s bands, which pull its lower mark down to −10.2 eV, and can pull its centre too, which comes out at −3.35 eV, so neither is given as a value.", "Within 1.5 eV of the Fermi level the density of states, per eV and atom and averaged over about 0.1 eV, is highest (4.68) at +1.40 eV. Within 1.5 eV of the Fermi level it is lowest (0.31) at +0.20 eV.", "The remaining notes are on the crystal's structure and ground state.", "Another structure of this formula, one built by analogy with a form of SmNi₂As₂, in space group P4/nmm, lies 24 meV per atom below the crystal."]}, "run_times": {"this_property": ["Our DFT code, r²SCAN single point with density of states (10 atoms, 10×10×10 k-mesh, 18×18×18 k-mesh for the density of states, spin-polarised): 5.3 min on 16 vCPUs (AMD EPYC)."]}}